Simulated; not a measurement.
{"formula": "Ba2VO(PO4)2", "space_group": "C2/c", "property": "a calculation that gave no result", "of": {"calculation": "a core-hole calculation", "settings": {"element": "O", "functional": "hse06"}}, "method": {"name": "a core-hole calculation in HSE06, for the crystal as relaxed in r²SCAN+U (U = 1 eV on V)", "program": "dft"}, "notes": ["The remaining notes are on the crystal's structure and ground state.", "A measured crystal that otherwise matches it is reported with a distortion to a lower symmetry, which the calculated one lacks.", "r²SCAN+U can choose the wrong magnetic order, or give one to a crystal that really has none.", "A U can give moments to a compound with one d electron that really has none, as it does the metal SrVO₃, and VO₂, whose ions really pair."], "caution": "The crystal's structure or ground state is in some doubt; see the notes after the results.", "structure": {"cell": {"a": 17.633, "b": 5.483, "c": 9.453, "beta": 110.28}, "sites": [["Ba", "8f", 0.1628, 0.0183, 0.3271], ["V", "4e", 0, 0.5655, 0.25], ["P", "8f", 0.1306, 0.4687, 0.5743], ["O", "4e", 0, 0.8626, 0.25], ["O", "8f", 0.0557, 0.4008, 0.4351], ["O", "8f", 0.1037, 0.4867, 0.7149], ["O", "8f", 0.1693, 0.2901, 0.0581], ["O", "8f", 0.1909, 0.2571, 0.6016]], "relaxed_in": "r²SCAN+U (U = 1 eV on V)", "starting_structure": "a measured one from the Crystallography Open Database"}, "ground_state": {"method": "r²SCAN+U", "program": "dft", "energy_above_hull_meV_per_atom": 0, "magnetic_order": "ferromagnetic", "kind_of_order_is_decided_in_this_method": false}, "notes_on_the_results": {"notes": ["The DFT code gave no binding energy, since with the hole the supercell's moments or occupations changed by more than it allows for a hole.", "The remaining notes are on the crystal's structure and ground state.", "The crystal's relaxation began in space group C2 with 28 atoms in the primitive cell, and ended within 0.03 Å of the higher symmetry of space group C2/c.", "The magnetic order is undecided, since the lowest states are too close to rank with confidence."]}, "run_times": {"this_calculation": ["HSE06 single point (28 atoms, 9 k-points, spin-polarised): 2.9 min on 16 vCPUs (AMD EPYC).", "PBEsol+U DFPT permittivity and Born charges with their ground state (28 atoms, 48 k-points, further k-points of its own for the field's response, spin-polarised): 81 s on 16 vCPUs (AMD EPYC).", "pydefect, image-charge correction: 1 s on 4 vCPUs (Intel Xeon).", "HSE06 ΔSCF core-level binding energy from a ground state and a core-hole run, with its final state rejected (84 atoms, 3 k-points, spin-polarised): 40 min on 32 vCPUs (AMD EPYC).", "Together these used 22 vCPU-hours."]}}